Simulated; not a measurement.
{"formula": "In4Sn3O12", "space_group": "P1", "property": "piezoelectric response", "method": {"name": "r²SCAN, from the Berry phases and stresses of strained cells, the Born charges and the vibrations at Γ, at 0 K", "program": "dft", "known_error": "In our tests of r²SCAN on three crystals like wurtzite, d₃₃ was 2 to 20% from the measured one, and a soft crystal's coefficients, or those whose electrons' and atoms' parts largely cancel, can be much further off."}, "notes": ["The coefficients are the independent ones of one domain, in Voigt's notation, with x along a and y in the plane of a and b. e is for a held strain, and d for a free crystal. Both change sign in the inverted crystal.", "The values leave out spin–orbit coupling.", "The remaining notes are on the crystal's structure and ground state.", "The gap of an oxide of Zn, Cd, In or tetravalent Sn in r²SCAN is often half the real one."], "values": {"largest_longitudinal_e_C_per_m2": 0.45, "largest_longitudinal_d_pC_per_N": 3.6, "largest_shear_d_pC_per_N": 6.5, "size_of_hydrostatic_d_pC_per_N": 0.8, "largest_longitudinal_g_mV_m_per_N": 23.1, "largest_thickness_coupling_k2_percent": 0.5, "largest_shear_thickness_coupling_k2_percent": 1.2, "largest_clamped_film_e31f_C_per_m2": 0.48, "largest_harvesting_figure_GPa": 1.4, "e_C_per_m2": {"e11": -0.28, "e12": 0.08, "e13": 0.11, "e14": -0.12, "e15": -0.04, "e16": 0.1, "e21": 0.07, "e22": 0.0, "e23": 0.07, "e24": 0.07, "e25": -0.01, "e26": 0.04, "e31": -0.12, "e32": 0.02, "e33": -0.28, "e34": 0.14, "e35": 0.21, "e36": 0.07}, "d_pC_per_N": {"d11": -3.2, "d12": 1.3, "d13": 1.6, "d14": -2.2, "d15": -1.1, "d16": 1.9, "d21": 0.4, "d22": -0.4, "d23": 0.3, "d24": 1.0, "d25": 0.0, "d26": 0.6, "d31": -0.1, "d32": 1.3, "d33": -1.9, "d34": 2.4, "d35": 3.7, "d36": 0.7}}, "structure": {"cell": {"a": 6.214, "b": 6.28, "c": 12.418, "alpha": 99.69, "beta": 99.26, "gamma": 99.4}, "sites": [["In", "1a", 0, 0, 0], ["In", "1a", 0.0014, 0.0001, 0.5053], ["In", "1a", 0.0874, 0.2599, 0.2806], ["In", "1a", 0.2528, 0.5538, 0.0445], ["In", "1a", 0.5366, 0.1795, 0.6495], ["In", "1a", 0.7051, 0.4706, 0.9129], ["In", "1a", 0.7098, 0.4728, 0.4164], ["In", "1a", 0.79, 0.7312, 0.6952], ["Sn", "1a", 0.0821, 0.2639, 0.7804], ["Sn", "1a", 0.2546, 0.5438, 0.5466], ["Sn", "1a", 0.3961, 0.8681, 0.8461], ["Sn", "1a", 0.3989, 0.8659, 0.3477], ["Sn", "1a", 0.5314, 0.1893, 0.147], ["Sn", "1a", 0.7909, 0.7311, 0.1917], ["O", "1a", 0.0806, 0.9118, 0.2917], ["O", "1a", 0.0861, 0.9382, 0.8072], ["O", "1a", 0.2168, 0.2991, 0.6443], ["O", "1a", 0.2191, 0.2773, 0.1373], ["O", "1a", 0.2939, 0.5526, 0.8727], ["O", "1a", 0.2999, 0.5591, 0.3832], ["O", "1a", 0.3417, 0.9788, 0.5006], ["O", "1a", 0.3511, 0.9564, 0.01], ["O", "1a", 0.4379, 0.7722, 0.684], ["O", "1a", 0.4612, 0.7522, 0.1928], ["O", "1a", 0.4808, 0.1815, 0.8179], ["O", "1a", 0.4924, 0.1754, 0.3099], ["O", "1a", 0.5633, 0.452, 0.5561], ["O", "1a", 0.5738, 0.4406, 0.0571], ["O", "1a", 0.7076, 0.8056, 0.8861], ["O", "1a", 0.7156, 0.8106, 0.3901], ["O", "1a", 0.7977, 0.0399, 0.1412], ["O", "1a", 0.808, 0.4504, 0.2523], ["O", "1a", 0.8265, 0.0466, 0.6458], ["O", "1a", 0.8275, 0.4453, 0.7567], ["O", "1a", 0.9671, 0.6919, 0.0608], ["O", "1a", 0.9795, 0.2852, 0.9337], ["O", "1a", 0.9858, 0.6834, 0.5573], ["O", "1a", 0.9874, 0.2875, 0.4392]], "relaxed_in": "r²SCAN", "starting_structure": "a calculated one from the Materials Project"}, "ground_state": {"method": "r²SCAN", "program": "dft", "energy_above_hull_meV_per_atom": 39, "magnetic_order": "none"}, "notes_on_the_results": {"notes": ["Elastic constants, with the atoms free and no field: C₁₁ = 244, C₁₂ = 152, C₁₃ = 144, C₂₂ = 255, C₂₃ = 141, C₃₃ = 276, C₄₄ = 82.4, C₅₅ = 82.4 and C₆₆ = 87.2 GPa, among others.", "The longitudinal e is largest in size along (x, y, z) = (−0.38, −0.24, 0.89), at −0.45 C/m². Of that, −0.03 comes from the electrons with the atoms held, and −0.42 from the atoms' shifts.", "A plate's most nearly longitudinal thickness vibration has a coupling k² of up to 0.5%, with the plate's normal along (x, y, z) = (−0.37, −0.24, 0.90). Along it, the static permittivity with the cell held is 17.2, and the stiffness against stretching is 254 GPa. A shear thickness vibration's k² is up to 1.2%, with the normal along (x, y, z) = (−0.85, −0.15, 0.50). Its motion is along (x, y, z) = (0.54, −0.43, 0.73), with an e of 0.29 C/m² in size and a stiffness at zero field of 43.8 GPa. The static permittivity along that normal is 17.6.", "In a film that its substrate holds in the plane, the transverse coefficient e₃₁,f, which is the charge on its faces for a stretch in the plane, is up to 0.48 C/m² in size, with the film's normal along (x, y, z) = (−0.95, 0.25, 0.22). With that normal, e₃₁,f is −0.48 C/m² for a stretch along (x, y, z) = (0.00, −0.65, 0.76), against −0.06 for one across that. Of the −0.48, −0.03 comes from the electrons with the atoms held, and −0.45 from the atoms' shifts, which follow the vibration at 97 cm⁻¹ (51% In, 35% Sn and 14% O, by kinetic energy). The harvesting figure e₃₁,f²/ε is up to 1.4 GPa, with the normal along (x, y, z) = (−0.95, 0.24, 0.21), where the film's relative permittivity is 18.0.", "In size, the largest longitudinal d is 3.6 pC/N, along (x, y, z) = (−0.40, −0.23, 0.89). The largest voltage coefficient g of a plate with electrodes on its faces, which is d over the free crystal's permittivity, both along its normal, is 23.1 mV m/N, along (x, y, z) = (−0.39, −0.24, 0.89). The largest shear coefficient of any cut is 6.5 pC/N in size, with the field along (x, y, z) = (−0.86, −0.12, 0.50), and the shear in a plane that contains the field. The hydrostatic coefficient, which is the polarisation that an equal pressure on all sides gives, is 0.8 pC/N in size."]}, "run_times": {"this_property": ["r²SCAN DFPT Γ-point phonons, permittivity and Born charges with their ground state (38 atoms, 40 k-points, further k-points of its own for the field's response): 16 min on 16 vCPUs (AMD EPYC).", "r²SCAN single point with Berry-phase polarisation, 13 runs (38 atoms, 108 k-points): 41 to 90 s each on 16 vCPUs, summing to 12 min.", "Together these used 7.4 vCPU-hours."]}}